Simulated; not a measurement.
{"material": "I4/mmm In(101) on I-42d AgAlS₂(101)", "family": "metals on semiconductors and insulators", "design": {"substrate": "AgAlS2", "film": "In", "fit": 1}, "method": "One abrupt interface between two stoichiometric slabs in vacuum, at 0 K, with the film strained to the substrate. Indices are on the axes of each space group's standard setting. Each crystal was relaxed beforehand in r²SCAN+rVV10 in VASP. The learned potential PET-MAD ranked its faces and endings, and with D3 chose the arrangement, and but for magnetic metals and some other magnets set the film's thinning and inner displacements and each slab's far face, which DFT holds as they are. r²SCAN+rVV10 in our DFT code (PAW, 480 eV, dipole correction) relaxed up to 6 Å on each side of the interface, and the same atoms of each slab alone, for up to three pairs of endings. The values are those of the pair with the highest work of separation less the cost of its two cuts, which is the potential's less what the bare slabs gain in DFT. Band edges are those of the unstrained bulk crystals in HSE06, plus any spin–orbit shift from r²SCAN in VASP, lined up by the atoms' potentials in each slab's middle, and followed to the interface along any field there.", "check_against_measurements": {"summary": "The barriers were compared with published measurements on 249 pairs, whatever face was measured and with a pair's two barriers related by its measured gap, and were 0.45 eV off for electrons and 0.53 for holes (root mean square), with the largest misses on wide gaps. Their differences between two substrates under one metal beat predicting none, though for electrons only narrowly without the gaps of over 5 eV, but those between two metals on one substrate didn't: they were 0.44 eV off against 0.38, though 70% of those measured at 0.2 eV or more had the right sign. The works were compared with those of 62 pairs, mostly from liquid drops on ceramics or glass and then raised by 28% (the median by which the solid metals' calculated surface energies exceed their liquids' measured surface tensions), and were 0.76 J/m² too high on average, most of all on nitrides, SiC and diamond, and their differences were worse than predicting none (1.04 against 0.54 J/m²). The dipole is unchecked. Where two metals' barriers were calculated to differ by 0.65 eV or more, the measured difference was typically a third of that, so a ranking of metals is the calculation's, and may not hold in real contacts. The 25 electron barriers that were calculated at 0.6 eV or less, with 1.5 eV or more for holes, were 0.5 eV too low on average. About a fifth of the library was added after this comparison: most of its magnets, ordered alloys and semimetals, every crystal of over 24 atoms, and those with Pr, Nd or a noble gas. Eleven electron barriers with those metals, seven of them Cr's, were then 0.77 eV off, or 0.43 without Cr on BN, which was 2.2 eV too low. Three more were stopped unfinished.", "properties": {"electron barrier": {"bar": "missed, with an error in a change of substrate of 0.63 eV, against a bar of 0.40 and 1.31 for predicting no change", "least_change_taken_as_resolved": "0.65 eV"}, "hole barrier": {"bar": "missed, with an error in a change of substrate of 0.80 eV, against a bar of 0.40 and 1.71 for predicting no change", "least_change_taken_as_resolved": "0.8 eV"}}, "failed": {"a barrier's change between two metals on one substrate": "an error of 0.44 eV, against a bar of 0.40 and 0.38 for predicting no change", "work of separation": "an error in a change of 1.04 J/m², against a bar of 0.45 and 0.54 for predicting no change"}}, "warnings": ["Nothing tests how far the two crystals would react in time, or whether this interface could be grown. Other faces, endings or oxygen contents can give very different values."], "caution": "Some of these results are doubtful; see the notes after them.", "substrate": {"formula": "AgAlS2", "space_group": "I-42d", "face": "(101)", "cells_in_the_ending": 1, "outer_planes_before_relaxing": "Ag, S at 0.6 Å, Ag at 1.2 Å, S at 2.1 Å", "on_the_relaxed_bare_face": "each element's outermost atom lies at a depth of 0.0 Å for S, 0.4 Å for Ag and 2.0 Å for Al", "hse06_gap_eV": 3.19, "r2scan_rvv10_gap_without_spin_orbit_coupling_eV": 2.51, "spin_orbit_coupling_included": true, "bare_ionisation_energy_eV": 6.63, "bare_electron_affinity_eV": 3.44}, "film": {"formula": "In", "space_group": "I4/mmm", "face": "(101)", "cells_in_the_ending": 1, "outer_planes_before_relaxing": "In, In at 2.7 Å", "note": "The lattice lengths are the unstrained crystal's, and the bare levels the strained film's.", "bare_work_function_eV": 4.02}, "fit": "11 cells of In(101) on 3 of AgAlS₂(101), with [10-1] along [010], in 100.6 Å² and 151 atoms; the film is strained by −1.0% and −3.0% in the plane and +3.4% along its normal", "values": {"electron_barrier_eV": 1.56, "hole_barrier_eV": 1.64, "work_of_separation_J_per_m2": 0.84, "shortest_distance_across_A": 2.59, "interface_dipole_eV": -0.98}, "standard_errors": {}, "definitions": {"electron_barrier_eV": "The substrate's conduction edge less the Fermi level.", "hole_barrier_eV": "The Fermi level less the substrate's valence edge.", "work_of_separation_J_per_m2": "The energy to part the interface into two relaxed slabs, with the film still strained.", "shortest_distance_across_A": "The shortest distance between an atom of the substrate and one of the film.", "interface_dipole_eV": "How far joining raises the film's levels against the substrate's, from where a common vacuum level puts them."}, "search": ["the learned potential PET-MAD, with D3's dispersion, relaxed 32 placings of 2 pairs of endings, and has a work of separation of 0.82 J/m² for this one", "AgAlS₂ ends, before relaxing and in one cell of its face, in Ag, S at 0.6 Å, Ag at 1.2 Å, S at 2.1 Å"], "other_endings": ["in the same DFT with AgAlS₂ ending in S, Al at 0.4 Å, S at 1.0 Å, Al at 1.7 Å, which ranks 0.30 J/m² behind: electron barrier 1.45 eV, hole barrier 1.74 eV, dipole −1.22 eV and work of separation 0.53 J/m², with a bare ionisation energy of 6.98 eV for AgAlS₂ and In–S nearest across (its joined cell's furthest atom, of In, moved 1.23 Å; less sure, for a rearranged joined cell)"], "bonding": "shortest distance across 2.59 Å (In–S, the film's atom first); contacts within 1.17 times their covalent radii and 0.7 Å of both atoms' shortest: In–S 3.0 per nm² at 2.59–2.71 Å, In–Ag 16.9 per nm² at 2.73–3.32 Å", "structure": {"cell_A": [[5.708, 0.0, 0.0], [-2.854, 17.634, 0.0], [0.0, 0.0, 46.08]], "symbols": "S Al S Al S Ag S Ag S Al S Al S Ag S Ag S Al S Al S Ag S Ag S Al S Al S Ag S Ag S Al S Al S Ag S Ag S Al S Al S Ag S Ag S Al S Al S Ag S Ag S Al S Al S Ag S Ag S Al S Al S Ag S Ag S Al S Al S Ag S Ag S Al S Al S Ag S Ag S Al S Al S Ag S Ag In In In In In In In In In In In In In In In In In In In In In In In In In In In In In In In In In In In In In In In In In In In In In In In In In In In In In In In", "substrate_atoms": 96, "positions_from_the_learned_potential_A": [[-1.49, 12.11, 7.04], [3.22, 13.73, 8.06], [-1.62, 15.73, 7.84], [2.83, 17.43, 8.59], [1.32, 13.36, 9.11], [-0.14, 15.34, 9.85], [1.69, 17.01, 10.52], [2.86, 12.95, 11.1], [-1.43, 14.89, 11.99], [2.85, 16.58, 12.4], [1.18, 12.52, 13.02], [-0.0, 14.34, 13.64], [1.43, 16.03, 14.05], [2.85, 12.09, 14.89], [-1.18, 13.91, 15.51], [2.85, 15.72, 16.14], [1.43, 11.78, 16.98], [0.0, 13.48, 17.38], [1.18, 15.29, 18.01], [0.0, 17.11, 18.63], [-1.43, 12.93, 19.04], [2.85, 14.86, 19.88], [-1.18, 16.68, 20.5], [-0.03, 12.58, 21.12], [1.38, 14.54, 21.9], [-0.06, 16.2, 22.39], [-1.7, 12.13, 22.98], [2.8, 13.96, 23.55], [-1.53, 15.7, 24.05], [-0.33, 11.63, 25.04], [1.48, 13.45, 25.27], [0.32, 15.56, 25.91], [4.21, 0.35, 7.04], [3.22, 1.97, 8.06], [4.09, 3.97, 7.84], [2.83, 5.67, 8.59], [1.32, 1.6, 9.11], [-0.14, 3.59, 9.85], [1.69, 5.25, 10.52], [2.86, 1.19, 11.1], [4.28, 3.14, 11.99], [2.85, 4.83, 12.4], [1.18, 0.77, 13.02], [0.0, 2.58, 13.64], [1.43, 4.28, 14.05], [2.85, 0.34, 14.89], [4.53, 2.15, 15.51], [2.85, 3.97, 16.14], [1.43, 0.03, 16.98], [0.0, 1.72, 17.38], [1.18, 3.54, 18.01], [-0.0, 5.35, 18.63], [4.28, 1.17, 19.04], [2.85, 3.11, 19.88], [4.53, 4.92, 20.5], [-0.06, 0.81, 21.16], [1.41, 2.77, 21.9], [-0.02, 4.45, 22.38], [4.05, 0.33, 23.08], [2.81, 2.15, 23.56], [4.25, 3.85, 24.05], [2.4, 17.54, 25.35], [1.52, 1.66, 25.31], [0.36, 3.78, 26.05], [1.36, 6.23, 7.04], [0.36, 7.85, 8.06], [1.23, 9.85, 7.84], [-0.02, 11.55, 8.59], [4.17, 7.48, 9.11], [2.72, 9.46, 9.85], [-1.16, 11.13, 10.52], [0.01, 7.07, 11.1], [1.43, 9.01, 11.99], [0.0, 10.71, 12.4], [4.03, 6.64, 13.02], [2.85, 8.46, 13.64], [-1.43, 10.15, 14.05], [-0.0, 6.21, 14.89], [1.68, 8.03, 15.51], [-0.0, 9.85, 16.14], [4.28, 5.91, 16.98], [2.85, 7.6, 17.38], [4.03, 9.42, 18.01], [2.85, 11.23, 18.63], [1.43, 7.05, 19.04], [0.0, 8.99, 19.88], [1.68, 10.8, 20.5], [2.79, 6.7, 21.16], [4.28, 8.64, 21.92], [2.82, 10.3, 22.37], [1.19, 6.22, 23.09], [-0.04, 8.07, 23.62], [1.37, 9.8, 24.05], [2.64, 5.57, 25.15], [4.32, 7.6, 25.31], [3.31, 9.89, 25.88], [1.3, 15.97, 39.04], [0.32, 14.36, 36.27], [2.19, 14.37, 33.53], [1.12, 15.91, 30.62], [2.27, 0.04, 27.35], [-1.56, 14.37, 39.04], [3.17, 12.76, 36.27], [-0.66, 12.77, 33.53], [-1.68, 14.37, 31.01], [2.33, 16.08, 27.83], [1.3, 12.76, 39.04], [0.32, 11.16, 36.27], [2.19, 11.16, 33.53], [1.39, 12.8, 30.06], [-0.93, 14.24, 28.12], [-1.56, 11.16, 39.04], [3.17, 9.55, 36.27], [-0.66, 9.56, 33.53], [-1.46, 11.22, 30.64], [2.53, 12.21, 27.27], [1.3, 9.56, 39.04], [0.32, 7.95, 36.27], [2.19, 7.96, 33.53], [1.37, 9.72, 30.95], [-0.43, 11.08, 27.78], [4.15, 7.95, 39.04], [3.17, 6.35, 36.27], [-0.66, 6.36, 33.53], [4.14, 7.98, 30.9], [1.81, 9.03, 28.11], [1.3, 6.35, 39.04], [0.32, 4.74, 36.27], [2.19, 4.75, 33.53], [1.25, 6.41, 30.59], [-1.04, 7.97, 27.9], [4.15, 4.75, 39.04], [3.17, 3.14, 36.27], [5.05, 3.15, 33.53], [3.99, 4.78, 30.79], [1.34, 6.04, 27.53], [1.3, 3.14, 39.04], [0.32, 1.54, 36.27], [2.19, 1.55, 33.53], [1.02, 3.22, 31.01], [4.17, 4.9, 27.76], [4.15, 1.54, 39.04], [0.32, 17.57, 36.27], [2.19, 17.58, 33.53], [3.94, 1.46, 30.85], [2.01, 2.89, 28.31], [-1.56, 17.57, 39.04], [-2.54, 15.97, 36.27], [-0.66, 15.97, 33.53], [-1.74, 17.59, 30.49], [4.9, 1.66, 27.9]], "relaxed_positions_A": [[-1.49, 12.11, 7.04], [3.22, 13.73, 8.06], [-1.62, 15.73, 7.84], [2.83, 17.43, 8.59], [1.32, 13.36, 9.11], [-0.14, 15.34, 9.85], [1.69, 17.01, 10.52], [2.86, 12.95, 11.1], [-1.43, 14.89, 11.99], [2.85, 16.58, 12.4], [1.18, 12.52, 13.02], [0.0, 14.34, 13.64], [1.43, 16.03, 14.05], [2.85, 12.09, 14.89], [-1.18, 13.91, 15.51], [2.85, 15.72, 16.14], [1.43, 11.78, 16.98], [0.0, 13.48, 17.38], [1.18, 15.29, 18.01], [0.0, 17.11, 18.63], [-1.43, 12.93, 19.04], [2.85, 14.86, 19.88], [-1.18, 16.68, 20.5], [-0.05, 12.56, 21.14], [1.38, 14.53, 21.9], [-0.06, 16.19, 22.4], [-1.7, 12.11, 23.01], [2.8, 13.95, 23.55], [-1.53, 15.69, 24.04], [-0.29, 11.61, 25.05], [1.49, 13.46, 25.3], [0.29, 15.55, 25.95], [4.21, 0.35, 7.04], [3.22, 1.97, 8.06], [4.09, 3.97, 7.84], [2.83, 5.67, 8.59], [1.32, 1.6, 9.11], [-0.14, 3.59, 9.85], [1.69, 5.25, 10.52], [2.86, 1.19, 11.1], [4.28, 3.14, 11.99], [2.85, 4.83, 12.4], [1.18, 0.77, 13.02], [0.0, 2.58, 13.64], [1.43, 4.28, 14.05], [2.85, 0.34, 14.89], [4.53, 2.15, 15.51], [2.85, 3.97, 16.14], [1.43, 0.03, 16.98], [0.0, 1.72, 17.38], [1.18, 3.54, 18.01], [0.0, 5.35, 18.63], [4.28, 1.17, 19.04], [2.85, 3.11, 19.88], [4.53, 4.92, 20.5], [-0.08, 0.79, 21.17], [1.4, 2.75, 21.9], [-0.03, 4.44, 22.38], [4.05, 0.32, 23.1], [2.8, 2.15, 23.56], [4.23, 3.86, 24.03], [2.36, 17.55, 25.39], [1.5, 1.68, 25.29], [0.33, 3.81, 26.04], [1.36, 6.23, 7.04], [0.36, 7.85, 8.06], [1.23, 9.85, 7.84], [-0.02, 11.55, 8.59], [4.17, 7.48, 9.11], [2.72, 9.46, 9.85], [-1.16, 11.13, 10.52], [0.01, 7.07, 11.1], [1.43, 9.01, 11.99], [0.0, 10.71, 12.4], [4.03, 6.64, 13.02], [2.85, 8.46, 13.64], [-1.43, 10.15, 14.05], [0.0, 6.21, 14.89], [1.68, 8.03, 15.51], [0.0, 9.85, 16.14], [4.28, 5.91, 16.98], [2.85, 7.6, 17.38], [4.03, 9.42, 18.01], [2.85, 11.23, 18.63], [1.43, 7.05, 19.04], [0.0, 8.99, 19.88], [1.68, 10.8, 20.5], [2.77, 6.68, 21.18], [4.27, 8.63, 21.91], [2.82, 10.29, 22.37], [1.18, 6.21, 23.1], [-0.04, 8.06, 23.6], [1.38, 9.78, 24.04], [2.62, 5.6, 25.18], [4.3, 7.63, 25.29], [3.3, 9.93, 25.9], [1.26, 15.87, 39.17], [0.28, 14.27, 36.41], [2.15, 14.27, 33.66], [1.2, 15.92, 30.75], [2.18, 0.05, 27.35], [-1.6, 14.27, 39.17], [3.13, 12.66, 36.41], [-0.7, 12.67, 33.66], [-1.63, 14.35, 31.1], [2.27, 16.12, 27.88], [1.26, 12.66, 39.17], [0.28, 11.06, 36.41], [2.15, 11.07, 33.66], [1.37, 12.8, 30.21], [-0.98, 14.24, 28.16], [-1.6, 11.06, 39.17], [3.13, 9.46, 36.41], [-0.7, 9.46, 33.66], [-1.42, 11.21, 30.7], [2.44, 12.22, 27.36], [1.26, 9.46, 39.17], [0.28, 7.85, 36.41], [2.15, 7.86, 33.66], [1.44, 9.7, 31.0], [-0.47, 11.09, 27.81], [4.11, 7.86, 39.17], [3.13, 6.25, 36.41], [-0.7, 6.26, 33.66], [4.22, 7.96, 30.97], [1.77, 9.04, 28.13], [1.26, 6.25, 39.17], [0.28, 4.65, 36.41], [2.15, 4.65, 33.66], [1.33, 6.36, 30.65], [-1.08, 7.97, 27.89], [4.11, 4.65, 39.17], [3.13, 3.04, 36.41], [5.01, 3.05, 33.66], [4.09, 4.74, 30.83], [1.31, 6.07, 27.59], [1.26, 3.05, 39.17], [0.28, 1.44, 36.41], [2.15, 1.45, 33.66], [1.14, 3.12, 31.12], [4.14, 4.92, 27.77], [4.11, 1.44, 39.17], [0.28, 17.47, 36.41], [2.15, 17.48, 33.66], [4.04, 1.44, 30.9], [1.95, 2.93, 28.29], [-1.6, 17.47, 39.17], [-2.58, 15.87, 36.41], [-0.7, 15.88, 33.66], [-1.66, 17.52, 30.47], [4.81, 1.72, 27.92]], "largest_force_eV_per_A": 0.021}, "notes_on_the_results": {"known_limit": "Against measurements of liquid metals on crystals with a gap, this method's works of separation did worse than predicting no change. They are those of ideal, clean faces, and can be many times the measured ones, above all on diamond, SiC and nitrides. Our DFT code often warns that a k-mesh, which is shifted off Γ, lacks the crystal's symmetry. For 107 bulk crystals with that warning, the HSE06 gaps were within 0.1 eV of VASP's. Its effect on the slabs is untested. ", "warnings": ["The joined cell has rearranged, moving an atom of In in In by 1.8 Å, and another search could end elsewhere.", "The calculated cell of In differs in shape from its measured one by over 5%, so the fit and the strains may not be the real crystal's."]}, "run_times": ["structure search with the learned potential PET-MAD and D3 (151 atoms): 197 s on 16 vCPUs (Intel Xeon).", "r²SCAN+rVV10 potentials and edges of a bulk crystal in our DFT code (8 atoms): 5 s on 16 vCPUs (AMD EPYC).", "HSE06 band edges of a bulk crystal in our DFT code (8 atoms): 9 s on 16 vCPUs (AMD EPYC).", "r²SCAN+rVV10 relaxation of a slab in our DFT code, 5 runs (55 to 151 atoms): 228 to 1,253 s each on 16 vCPUs (Intel Xeon).", "r²SCAN+rVV10 single point of a slab in our DFT code, 5 runs (55 to 151 atoms): 59 to 358 s each on 16 vCPUs (AMD EPYC, Intel Xeon)."]}